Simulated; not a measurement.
{"material": "amorphous Hf₈₃W₁₇ oxide", "nominal_atomic_percent": {"Hf": 26.18, "O": 68.45, "W": 5.36}, "how_its_cells_were_made": "The learned potential PET-MAD-S 1.6 cooled 6 melts of about 99 atoms (starting temperature 4300 to 4500 K) at 95 to 99 K/ps, with its pressure corrected to DFT's, to 45% of their starting temperature, and then to 300 K in a few ps. VASP, in r²SCAN+rVV10 without spin, then relaxed each glass's atoms and volume at 0 K. Springs kept the hot anions from pairing. So fast a quench leaves more disorder than a real glass has, and the composition may really crystallise or unmix.", "cell": "Number 3 of 6. One cell's values scatter about the glass's.", "atoms_in_the_cell": {"Hf": 26, "O": 67, "W": 5}, "structure": {"method": "A learned potential's quench, last relaxed in r²SCAN+rVV10 by our DFT code.", "cubic_cell_side_angstrom": 10.787, "positions_angstrom": {"Hf": [[3.79, 1.45, 9.74], [0.2, 9.41, 3.78], [6.61, 4.04, 1.53], [5.76, 10.65, 7.69], [9.01, 4.95, 6.73], [8.21, 6.46, 3.34], [6.09, 0.84, 4.6], [6.64, 7.18, 0.35], [2.72, 0.41, 6.11], [0.47, 9.39, 7.75], [0.63, 10.22, 0.44], [3.81, 9.01, 10.68], [8.76, 2.41, 10.43], [3.63, 4.9, 0.32], [5.89, 3.76, 8.57], [0.7, 2.94, 1.32], [8.48, 8.92, 5.98], [9.46, 5.79, 10.39], [3.55, 7.57, 6.39], [9.06, 0.93, 2.59], [3.18, 10.69, 2.65], [0.27, 2.28, 4.84], [2.9, 4.09, 6.12], [6.09, 4.55, 5.3], [6.23, 7.29, 7.95], [3.37, 3.1, 3.12]], "O": [[4.15, 7.29, 4.17], [9.89, 3.4, 5.84], [7.38, 0.19, 3.27], [9.96, 2.39, 8.71], [3.17, 7.09, 8.29], [6.65, 7.58, 2.37], [0.71, 0.16, 9.13], [2.26, 4.24, 1.66], [1.98, 1.69, 2.41], [7.19, 10.59, 6.13], [7.99, 7.26, 6.98], [5.99, 5.68, 9.07], [10.04, 3.91, 0.29], [5.24, 6.32, 6.41], [6.62, 4.95, 3.25], [5.01, 8.79, 7.07], [4.24, 3.47, 9.84], [5.69, 1.65, 8.76], [7.22, 4.1, 7.07], [8.14, 7.29, 9.77], [4.49, 9.09, 1.84], [7.35, 9.21, 0.44], [1.88, 8.88, 10.03], [10.55, 9.19, 5.84], [10.04, 9.11, 10.34], [10.31, 2.69, 2.96], [9.14, 8.18, 4.04], [4.71, 3.38, 1.63], [8.1, 5.76, 1.23], [9.98, 10.0, 2.06], [4.44, 1.42, 3.33], [2.35, 9.3, 6.76], [7.26, 3.66, 10.2], [2.43, 2.28, 5.16], [8.25, 0.51, 9.85], [4.68, 0.71, 6.21], [4.61, 3.79, 6.97], [5.43, 5.62, 0.84], [4.42, 10.33, 9.27], [6.56, 2.69, 4.82], [9.26, 9.5, 7.92], [9.53, 5.1, 8.6], [3.11, 0.22, 0.53], [4.16, 4.33, 4.47], [7.91, 2.37, 1.53], [1.41, 3.47, 7.45], [7.94, 5.58, 5.09], [2.1, 5.09, 9.64], [10.16, 5.72, 3.25], [1.41, 4.24, 4.28], [2.29, 6.0, 5.87], [0.73, 0.98, 6.72], [0.59, 7.45, 8.27], [2.84, 1.35, 8.02], [5.31, 7.96, 9.92], [1.28, 7.57, 3.94], [3.12, 6.95, 0.22], [1.97, 10.5, 4.34], [10.34, 1.28, 0.7], [0.34, 6.67, 0.02], [4.65, 9.94, 4.16], [6.66, 8.3, 4.78], [1.68, 2.36, 10.11], [6.96, 9.25, 8.53], [10.47, 6.23, 5.9], [1.61, 9.49, 2.05], [10.1, 0.54, 4.31]], "W": [[8.35, 9.5, 9.76], [5.38, 8.38, 3.55], [0.69, 5.97, 4.49], [1.79, 6.86, 9.56], [0.89, 2.0, 8.42]]}}, "density": {"method": "The volume that VASP's r²SCAN+rVV10 gave after the learned potential's quench.", "known_error": "It was 4% from the measured density (root mean square) in 45 oxide glasses and dense films.", "g_per_cm3": 8.77}, "thermal_conductivity": {"method": "Calculated by the harmonic theory of Allen and Feldman, in r²SCAN+rVV10 without spin, by our plane-wave PAW DFT code. That relaxed the cell's atoms again at its volume, to 0.003 eV/Å, and found its force constants by perturbation theory, at 500 eV and Γ. They were interpolated to 4×4×4 wavevectors, with the long-ranged forces of the Born charges. A mode's diffusivity sums its couplings to the others by the heat flux, and we gave that sum's delta function a Gaussian's standard deviation of 1.1 meV, which is four spacings of the lower half of the modes. The modes have Bose–Einstein statistics, and the structure is frozen at every temperature. Anharmonicity, the long free paths of sound waves, any electrons' heat and a film's interfaces are left out.", "known_error": "It usually reads low, and it failed its check on films. For about 55 bulk oxide glasses at room temperature, it gave a median 0.8 of the measured value, and 0.65 to 1.1 for eight in ten. About a quarter of those were measured as diffusivities, which we multiplied by our own heat capacities. For 19 oxide and nitride films the median was 0.8 too, but that range was 0.5 to 1.6, and it predicted the changes between one laboratory's films no better than assuming none. In–Zn and In–Ga–Zn oxides read 0.45 to 0.75, and no oxide of Hf or Zr could be checked. Other temperatures are nearly unchecked, and the cold values can be much lower still, as Si₃N₄'s was at 100 K.", "at_300_k_w_per_m_k": 0.758, "along_x_y_and_z_at_300_k_w_per_m_k": [0.768, 0.749, 0.757], "by_temperature_w_per_m_k": {"100 K": 0.381, "150 K": 0.517, "200 K": 0.621, "250 K": 0.7, "300 K": 0.758, "400 K": 0.833, "500 K": 0.876, "600 K": 0.902}}, "dielectric_response": {"method": "Perturbation theory in r²SCAN+rVV10 by our DFT code, on a shifted 2×2×2 mesh, with the ions' part from the harmonic modes at Γ. One soft mode can dominate that part in a cell.", "known_error": "These weren't themselves checked against measurements. In 356 oxide cells both constants were a median 2% above those of a method in VASP, whose static constant erred by about 25% against measured oxides. That one was 1.6 to 1.8 times too high for five of nine films with much La or Zr, and only 0.4 to 0.6 of the four highest measured constants, those of Nb₂O₅, SrTa₂O₆, LaLuO₃ and a bismuth borate.", "electronic_dielectric_constant": 4.33, "static_dielectric_constant": 19.0, "mean_born_charges_e": {"Hf": 5.14, "O": -2.45, "W": 6.13}}, "run_times": ["r²SCAN+rVV10 relaxation, perturbation theory with a field and Allen–Feldman sums in our DFT code (98 atoms): 767 s on 16 vCPUs (AMD EPYC)."]}